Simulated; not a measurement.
{"property": "adsorption energy", "adsorbate": "EtSH", "adsorbate_name": "ethanethiol", "adsorbate_formula": "C2H6S", "surface": "bare Cu(111)", "series": ["Adsorption of H2S and the thiols, RSH, on bare Cu(111), changing the group R", "Adsorption of ethyl compounds, EtX, on bare Cu(111), changing the head group X", "Adsorption of EtSH on the close-packed faces of bare metals, changing the metal", "Adsorption of EtSH on bare Cu, changing the face", "Adsorption of EtSH on the metals, nitrides and oxides that meet in selective deposition, changing the surface"], "definition": "The energy of the slab with one adsorbate, less those of the relaxed clean slab and the free adsorbate, so that a negative one means binding. It has no zero-point, thermal or spin–orbit term.", "method": "Plane-wave PAW DFT, with a dipole correction and Gaussian smearing of 0.2 eV, extrapolated to none. r²SCAN+rVV10 relaxed the slabs at a cutoff of 570 eV with a shifted 2×2 mesh, and their energies are single points with a shifted 4×4 mesh. rev-vdW-DF2 and vdW-DF2 each relaxed the lowest structure and its references again, with no search of its own (so a looser form may be lower in it) and with the slab scaled to its own lattice, at 510 eV (570 for vdW-DF2). The free adsorbate is in a box, at Γ with 0.01 eV of smearing, relaxed from a conformer that the learned potential OrbMol chose. The DFT code's cutoffs are the middle of a smooth edge, and its single points have its search for lower electronic states. The slab's runs have no spin.", "slab": "The slab was cut from the bulk crystal, with 4 atomic layers. The lowest 2 are held at the bulk's places. Its cell has 64 Cu, and one adsorbate on one side, which is 1.14 per nm².", "search": "The learned potential PET-MAD with D3 and another learned potential proposed poses from 240 starts and 48 further moves. DFT took a few steps in 10 trials, and went on to relax 4. The search was for the whole molecule, and didn't look for its reactions, whose products may lie much lower. Starts were put in contact, so a barrier may lie between the gas and a structure here.", "known_errors": "Against 16 measured energies of NH₃ and small organic molecules on Cu, Ag, Au and Pt, r²SCAN+rVV10 failed our check. It missed them by 0.22 eV on average (31% of their mean), always binding too strongly, and changes between like cases by 0.22 eV (42%). The other methods' errors in the energies were 11% in rev-vdW-DF2, 34% in vdW-DF2 and 55% in RPBE (4 cases). Against the RPA on its own structures, on Cu, Ru, Mo and TiN, r²SCAN+rVV10 bound molecules more strongly by 0.42 eV on average (44%, in 38 cases), and atoms and radicals by 0.45 eV (12%, in 17). rev-vdW-DF2 did so by 21% and 13%. In 70 random cases, two searches that were at least as thorough as this one differed by over 0.05 eV in five (by up to 1.2 eV, or about 50%), and in a sixth only one of them found a minimum with the molecule whole. So a lower structure is missed in a few per cent or more. In 25 cases, 1.3 to 2 times the area moved the energy by 0.02 eV on average (1%), and 0.19 at most. On ten metallic faces two more held layers moved CO's and O's energies by 0.06 eV on average (2%), and by 0.13 at most.", "adsorption_energy_eV": {"r²SCAN+rVV10": -0.93, "rev-vdW-DF2": -0.76, "vdW-DF2": -0.49}, "agreement": "The 3 functionals agree on the sign. They span 0.44 eV, or 47% of r²SCAN+rVV10's value.", "log10_of_the_desorption_rate_per_s": {"about": "Only an estimate, which takes the binding energy for the barrier. Its prefactor of 1e16 per second is assumed, and could be off by two or three powers of ten. Each 0.1 eV of error in the energy is about another, and r²SCAN+rVV10 mostly binds too strongly, so the true rate is probably higher, and may lie outside the range. A reaction may come first.", "150 °C": {"r²SCAN+rVV10": 5, "range_over_the_functionals": [5, 10]}, "300 °C": {"r²SCAN+rVV10": 8, "range_over_the_functionals": [8, 12]}}, "in_r²SCAN+rVV10": {"geometry": {"about": "A bond here is a distance within 0.4 Å of the sum of two covalent radii, or 0.3 Å with H.", "binding": "Its S is bonded to 1 Cu of the surface.", "bonds_to_the_surface": {"adsorbate S (which had bonds to 1 C and 1 H) to surface Cu": {"ang": [2.32], "bond_index_ICOBI": [0.23]}}, "height_of_its_lowest_S_over_the_outermost_Cu_ang": 2.44, "its_most_changed_bonds_free_and_adsorbed_ang": {"S–C": [[1.822, 1.841]]}, "angles_free_and_adsorbed_deg": {"at its bonded S": [[96.6], [97.1]]}, "largest_move_in_the_slab_but_for_H_ang": {"Cu": 0.14}, "shortest_distance_to_its_periodic_images_ang": 5.95}, "parts_of_the_energy_eV": {"straining_the_slab": 0.06, "straining_the_adsorbate": 0.04, "between_its_periodic_images_without_the_slab": 0.0, "joining_the_two_in_those_shapes": -1.03}, "rVV10's_term_within_the_whole_eV": -0.34, "bader_charges_e": {"net_on_the_adsorbate's_atoms": 0.08, "at_its_closest_bonds_before_and_after": {"adsorbate S (which had bonds to 1 C and 1 H)": [0.0, 0.0], "surface Cu": [-0.03, 0.09]}}, "dipole_of_the_free_adsorbate_debye": 1.72, "work_function_clean_and_covered_eV": [4.93, 3.85], "d_band_centre_of_the_clean_site_from_the_fermi_level_eV": {"Cu": -2.6}, "structure": {"about": "In Å, from the slab's nearest atom, with z along the outward normal.", "cell_ang": [[10.07, 0.0, 0.0], [-5.035, 8.721, 0.0], [0.0, 0.0, 27.0]], "adsorbate": ["C 2.26 0.55 3.30", "C 0.89 1.15 3.12", "S -0.22 -0.07 2.31", "H 2.93 1.28 3.75", "H 2.23 -0.34 3.93", "H 2.70 0.27 2.33", "H 0.43 1.40 4.07", "H 0.92 2.05 2.48", "H -1.37 0.63 2.45"], "nearest_atoms_of_the_slab": ["Cu 0.00 0.00 0.00", "Cu 2.53 -0.01 -0.15", "Cu 1.27 2.20 -0.16", "Cu -2.55 -0.01 -0.16", "Cu -1.27 2.20 -0.16", "Cu 3.78 2.18 -0.14", "Cu 5.03 0.00 -0.13", "Cu -1.28 -2.20 -0.15", "Cu 1.27 -2.20 -0.15", "Cu 0.00 4.36 -0.13", "Cu 3.78 -2.19 -0.14", "Cu 2.52 4.36 -0.13", "Cu -3.78 2.18 -0.14"]}}, "as_the_other_functionals_relaxed_it": {"rev-vdW-DF2": {"lattice_longer_by_percent": 1.3, "bond_from_its_S_to_Cu_ang": 2.36}, "vdW-DF2": {"lattice_longer_by_percent": 5.4, "bond_from_its_S_to_Cu_ang": 2.59}}, "orbital_levels_from_the_vacuum_eV": {"about": "An empty level within 1.2 eV of the vacuum is left out.", "r²SCAN+rVV10": {"free_adsorbate": {"highest_filled": -5.78}}}, "runs_below": "They are those on the slab with its adsorbate, and any that ran out of memory. The references' had like inputs, and are left out with their warnings. The first steps were stopped after six on purpose, which the DFT code can call a failure.", "run_times": ["relaxations with a learned potential, and not DFT (73 atoms): 22 s on one shared H100.", "search for poses with the learned potential PET-MAD-S 1.6.0 and D3 (73 atoms): 988 s on 16 vCPUs (AMD EPYC).", "r²SCAN+rVV10 first steps from several poses in the DFT code, 3 runs (73 atoms): 300 to 591 s each on 8 vCPUs (AMD EPYC).", "r²SCAN+rVV10 relaxation, 4 runs (73 atoms): 57 to 100 s each on 8 vCPUs (AMD EPYC, Intel Xeon).", "r²SCAN+rVV10 single point, 4 runs (73 atoms): 168 to 439 s each on 16 vCPUs (AMD EPYC, Intel Xeon).", "rev-vdW-DF2 relaxation (73 atoms): 176 s on 8 vCPUs (AMD EPYC).", "rev-vdW-DF2 single point (73 atoms): 52 s on 16 vCPUs (AMD EPYC).", "vdW-DF2 relaxation (73 atoms): 401 s on 8 vCPUs (AMD EPYC).", "vdW-DF2 single point (73 atoms): 67 s on 16 vCPUs (AMD EPYC)."]}